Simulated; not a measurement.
{"formula": "NiRuGaAl", "space_group": "F-43m", "property": "plasma frequency and Fermi velocity", "method": {"name": "r²SCAN", "program": "The DFT code and BoltzTraP2 26.3.1", "known_error": "In our tests on 28 metals, its plasma frequencies missed the measured ones by 13% in the median and were mostly too high, most of all in the magnets Fe and FeSn, at 1.7 and 2.6 times the measured."}, "notes": ["BoltzTraP2 interpolated the bands from 145 irreducible k-points. The sums over the Fermi surface are at 300 K, without spin–orbit coupling. The plasma frequency is Drude's, unscreened. All electrons are taken to have one mean free path λ, which isn't calculated. Correlations that make electrons heavier are left out."], "caution": "The crystal's structure or ground state is in some doubt; see the notes after the results.", "values": {"plasma_frequency_eV": 4.98, "rms_fermi_velocity_1e5_m_per_s": 5.33, "resistivity_times_mean_free_path_1e-16_ohm_m2": 13.0}, "structure": {"cell": {"a": 5.867}, "sites": [["Ni", "4a", 0, 0, 0], ["Ru", "4b", 0.5, 0.5, 0.5], ["Ga", "4c", 0.25, 0.25, 0.25], ["Al", "4d", 0.75, 0.75, 0.75]], "relaxed_in": "r²SCAN", "starting_structure": "a calculated one from the Alexandria database"}, "ground_state": {"method": "r²SCAN", "program": "dft", "energy_above_hull_meV_per_atom": 56, "magnetic_order": "none"}, "notes_on_the_results": {"notes": ["On their own k-mesh, these sums have 0.42 states per eV and atom at the Fermi level.", "The remaining notes are on the crystal's structure and ground state.", "Another structure of this formula, one from Alexandria in space group Pmmm, lies 54 meV per atom below the crystal."]}, "run_times": {"this_property": ["r²SCAN single point with band energies, 3 runs (4 atoms, 1,024 k-points): from 8 s (bands at 56 k-points) to 23 s (bands at 320 k-points) on 4 vCPUs (Intel Xeon), summing to 42 s.", "BoltzTraP2, band interpolation and Boltzmann transport, 2 runs (4 atoms, 5 bands): 11 s (56 irreducible k-points) and 11 s (145 irreducible k-points) on 4 vCPUs (Intel Xeon).", "Together these used 4.3 vCPU-minutes."]}}